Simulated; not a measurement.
{"series": "A free film of polar orthorhombic (Pca2₁) ZrO2 with (101) faces, 8 layers of cations thick, at its crystal's own lattice, with n × (F⁻ added on the polarisation's positive face and O replaced by F on its negative one) in the cell", "what_changes": "the number n", "about": "These values are gathered from the members' own records, and the series may have further members that aren't given here. A pair of members is compared in the methods that have both. The methods disagree on it if two put it in opposite orders, each by more than any stated margin, and it's otherwise too close to tell if one is within that margin. Signs are counted likewise. A percentage is null where the mean size is within the margin. Agreement between methods doesn't show that they're right.", "quantities": [{"quantity": "the film's energy over the compound's usual crystal, against free HF and H2O at 0 K, in meV per cation", "methods_and_checks": ["Single points, in VASP unless another code is named, on r²SCAN+rVV10 structures that the learned potential PET-MAD searched, at 0 K with static nuclei. One-shot HSE06 is HSE06's energy and levels on r²SCAN+rVV10's orbitals, without self-consistency. It hasn't been checked against measurements. A search with twice the effort, from another seed, found a lower form, by over 0.02 J/m², in 3 of 34 films with an ending or moved ions that keep their phase. The largest gain was 0.09 J/m², or 8% of their mean surface energy. The records give the forms so found, but a film with no such start may have missed as much."], "members": [{"member": "n = 1", "note": "The bare film that its change counts from is only metastable, 0.24 J/m² over one that has left the phase, in r²SCAN+rVV10.", "r²SCAN+rVV10": 386.3, "r²SCAN": 336.9, "PBEsol": 327.8, "LDA": 373.6, "one-shot HSE06": 330.1, "HSE06": 329.8}, {"member": "n = 2", "note": "Its faces have over 11 μC/cm² of uncancelled charge. The bare film that its change counts from is only metastable, 0.24 J/m² over one that has left the phase, in r²SCAN+rVV10. It seems to have split into two opposed polar domains, so no shift is given.", "r²SCAN+rVV10": 248.2, "r²SCAN": 209.8, "PBEsol": 214.7, "LDA": 238.2, "one-shot HSE06": 226.6, "HSE06": 226.3}], "agreement": {"margin": 3.0, "all methods": {"on_each_member's_sign": {"agree": 2, "disagree": 0}, "on_each_pair's_order": {"agree": 1, "disagree": 0}}, "r²SCAN against r²SCAN+rVV10": {"on_each_member's_sign": {"agree": 2, "disagree": 0}, "on_each_pair's_order": {"agree": 1, "disagree": 0}, "mean_difference": -43.9, "mean_absolute_difference_as_percent_of_the_mean_size": 13.8, "mean_absolute_difference_in_changes_between_members_as_percent_of_their_mean_size": 8.0}, "PBEsol against r²SCAN+rVV10": {"on_each_member's_sign": {"agree": 2, "disagree": 0}, "on_each_pair's_order": {"agree": 1, "disagree": 0}, "mean_difference": -46.0, "mean_absolute_difference_as_percent_of_the_mean_size": 14.5, "mean_absolute_difference_in_changes_between_members_as_percent_of_their_mean_size": 18.1}, "LDA against r²SCAN+rVV10": {"on_each_member's_sign": {"agree": 2, "disagree": 0}, "on_each_pair's_order": {"agree": 1, "disagree": 0}, "mean_difference": -11.3, "mean_absolute_difference_as_percent_of_the_mean_size": 3.6, "mean_absolute_difference_in_changes_between_members_as_percent_of_their_mean_size": 2.0}, "one-shot HSE06 against r²SCAN+rVV10": {"on_each_member's_sign": {"agree": 2, "disagree": 0}, "on_each_pair's_order": {"agree": 1, "disagree": 0}, "mean_difference": -38.9, "mean_absolute_difference_as_percent_of_the_mean_size": 12.3, "mean_absolute_difference_in_changes_between_members_as_percent_of_their_mean_size": 25.1}, "HSE06 against r²SCAN+rVV10": {"on_each_member's_sign": {"agree": 2, "disagree": 0}, "on_each_pair's_order": {"agree": 1, "disagree": 0}, "mean_difference": -39.2, "mean_absolute_difference_as_percent_of_the_mean_size": 12.4, "mean_absolute_difference_in_changes_between_members_as_percent_of_their_mean_size": 25.1}}}, {"quantity": "the film's gap, in eV", "methods_and_checks": ["Single points, in VASP unless another code is named, on r²SCAN+rVV10 structures that the learned potential PET-MAD searched, at 0 K with static nuclei. One-shot HSE06 is HSE06's energy and levels on r²SCAN+rVV10's orbitals, without self-consistency. The crystals' ionisation energies in HSE06, one-shot or self-consistent, against 9 from photoemission on oxides and GaN: 7% off on average (our mark is 10%), and 3 are too large in size; the changes between them are 71% off (mark 50%), and 24 of 27 go the right way. This missed our marks. A search with twice the effort, from another seed, found a lower form, by over 0.02 J/m², in 3 of 34 films with an ending or moved ions that keep their phase. The largest gain was 0.09 J/m², or 8% of their mean surface energy. The records give the forms so found, but a film with no such start may have missed as much. One-shot gaps are wider than self-consistent ones by 10% in TiO2, 32% in CeO2, and within 5% of them in our other compounds that had both."], "members": [{"member": "n = 1", "note": "The bare film that its change counts from is only metastable, 0.24 J/m² over one that has left the phase, in r²SCAN+rVV10.", "r²SCAN+rVV10": 4.15, "one-shot HSE06": 5.34, "HSE06": 5.28}, {"member": "n = 2", "note": "Its faces have over 11 μC/cm² of uncancelled charge. The bare film that its change counts from is only metastable, 0.24 J/m² over one that has left the phase, in r²SCAN+rVV10. It seems to have split into two opposed polar domains, so no shift is given.", "r²SCAN+rVV10": 3.96, "one-shot HSE06": 5.1, "HSE06": 4.9}], "agreement": {"margin": 0.05, "all methods": {"on_each_member's_sign": {"agree": 2, "disagree": 0}, "on_each_pair's_order": {"agree": 1, "disagree": 0}}, "one-shot HSE06 against r²SCAN+rVV10": {"on_each_member's_sign": {"agree": 2, "disagree": 0}, "on_each_pair's_order": {"agree": 1, "disagree": 0}, "mean_difference": 1.16, "mean_absolute_difference_as_percent_of_the_mean_size": 28.7, "mean_absolute_difference_in_changes_between_members_as_percent_of_their_mean_size": 26.3}, "HSE06 against r²SCAN+rVV10": {"on_each_member's_sign": {"agree": 2, "disagree": 0}, "on_each_pair's_order": {"agree": 1, "disagree": 0}, "mean_difference": 1.04, "mean_absolute_difference_as_percent_of_the_mean_size": 25.5, "mean_absolute_difference_in_changes_between_members_as_percent_of_their_mean_size": 100.0}}}, {"quantity": "the energy of the change from the bare film, against free HF and H2O at 0 K, in eV for each pair of charges", "methods_and_checks": ["Single points, in VASP unless another code is named, on r²SCAN+rVV10 structures that the learned potential PET-MAD searched, at 0 K with static nuclei. One-shot HSE06 is HSE06's energy and levels on r²SCAN+rVV10's orbitals, without self-consistency. It hasn't been checked against measurements. A search with twice the effort, from another seed, found a lower form, by over 0.02 J/m², in 3 of 34 films with an ending or moved ions that keep their phase. The largest gain was 0.09 J/m², or 8% of their mean surface energy. The records give the forms so found, but a film with no such start may have missed as much."], "members": [{"member": "n = 1", "note": "The bare film that its change counts from is only metastable, 0.24 J/m² over one that has left the phase, in r²SCAN+rVV10.", "r²SCAN+rVV10": -4.296, "r²SCAN": -4.209, "PBEsol": -3.848, "LDA": -4.028, "one-shot HSE06": -3.957, "HSE06": -3.957}, {"member": "n = 2", "note": "Its faces have over 11 μC/cm² of uncancelled charge. The bare film that its change counts from is only metastable, 0.24 J/m² over one that has left the phase, in r²SCAN+rVV10. It seems to have split into two opposed polar domains, so no shift is given.", "r²SCAN+rVV10": -3.252, "r²SCAN": -3.122, "PBEsol": -2.829, "LDA": -3.096, "one-shot HSE06": -2.806, "HSE06": -2.806}], "agreement": {"margin": 0.03, "all methods": {"on_each_member's_sign": {"agree": 2, "disagree": 0}, "on_each_pair's_order": {"agree": 1, "disagree": 0}}, "r²SCAN against r²SCAN+rVV10": {"on_each_member's_sign": {"agree": 2, "disagree": 0}, "on_each_pair's_order": {"agree": 1, "disagree": 0}, "mean_difference": 0.109, "mean_absolute_difference_as_percent_of_the_mean_size": 2.9, "mean_absolute_difference_in_changes_between_members_as_percent_of_their_mean_size": 4.1}, "PBEsol against r²SCAN+rVV10": {"on_each_member's_sign": {"agree": 2, "disagree": 0}, "on_each_pair's_order": {"agree": 1, "disagree": 0}, "mean_difference": 0.435, "mean_absolute_difference_as_percent_of_the_mean_size": 11.5, "mean_absolute_difference_in_changes_between_members_as_percent_of_their_mean_size": 2.4}, "LDA against r²SCAN+rVV10": {"on_each_member's_sign": {"agree": 2, "disagree": 0}, "on_each_pair's_order": {"agree": 1, "disagree": 0}, "mean_difference": 0.212, "mean_absolute_difference_as_percent_of_the_mean_size": 5.6, "mean_absolute_difference_in_changes_between_members_as_percent_of_their_mean_size": 10.7}, "one-shot HSE06 against r²SCAN+rVV10": {"on_each_member's_sign": {"agree": 2, "disagree": 0}, "on_each_pair's_order": {"agree": 1, "disagree": 0}, "mean_difference": 0.393, "mean_absolute_difference_as_percent_of_the_mean_size": 10.4, "mean_absolute_difference_in_changes_between_members_as_percent_of_their_mean_size": 10.2}, "HSE06 against r²SCAN+rVV10": {"on_each_member's_sign": {"agree": 2, "disagree": 0}, "on_each_pair's_order": {"agree": 1, "disagree": 0}, "mean_difference": 0.393, "mean_absolute_difference_as_percent_of_the_mean_size": 10.4, "mean_absolute_difference_in_changes_between_members_as_percent_of_their_mean_size": 10.2}}}, {"quantity": "the vacuum's level beside the polarisation's negative face, over that beside its positive one, in eV", "methods_and_checks": ["Single points, in VASP unless another code is named, on r²SCAN+rVV10 structures that the learned potential PET-MAD searched, at 0 K with static nuclei. One-shot HSE06 is HSE06's energy and levels on r²SCAN+rVV10's orbitals, without self-consistency. It hasn't been checked against measurements. A search with twice the effort, from another seed, found a lower form, by over 0.02 J/m², in 3 of 34 films with an ending or moved ions that keep their phase. The largest gain was 0.09 J/m², or 8% of their mean surface energy. The records give the forms so found, but a film with no such start may have missed as much."], "members": [{"member": "n = 1", "note": "The bare film that its change counts from is only metastable, 0.24 J/m² over one that has left the phase, in r²SCAN+rVV10.", "r²SCAN+rVV10": 0.67, "r²SCAN": 0.67, "PBEsol": 0.64, "LDA": 0.65}, {"member": "n = 2", "note": "Its faces have over 11 μC/cm² of uncancelled charge. The bare film that its change counts from is only metastable, 0.24 J/m² over one that has left the phase, in r²SCAN+rVV10. It seems to have split into two opposed polar domains, so no shift is given.", "r²SCAN+rVV10": -1.77, "r²SCAN": -1.78, "PBEsol": -1.67, "LDA": -1.65}], "agreement": {"margin": 0.05, "all methods": {"on_each_member's_sign": {"agree": 2, "disagree": 0}, "on_each_pair's_order": {"agree": 1, "disagree": 0}}, "r²SCAN against r²SCAN+rVV10": {"on_each_member's_sign": {"agree": 2, "disagree": 0}, "on_each_pair's_order": {"agree": 1, "disagree": 0}, "mean_difference": -0.005, "mean_absolute_difference_as_percent_of_the_mean_size": 0.4, "mean_absolute_difference_in_changes_between_members_as_percent_of_their_mean_size": 0.4}, "PBEsol against r²SCAN+rVV10": {"on_each_member's_sign": {"agree": 2, "disagree": 0}, "on_each_pair's_order": {"agree": 1, "disagree": 0}, "mean_difference": 0.035, "mean_absolute_difference_as_percent_of_the_mean_size": 5.3, "mean_absolute_difference_in_changes_between_members_as_percent_of_their_mean_size": 5.3}, "LDA against r²SCAN+rVV10": {"on_each_member's_sign": {"agree": 2, "disagree": 0}, "on_each_pair's_order": {"agree": 1, "disagree": 0}, "mean_difference": 0.05, "mean_absolute_difference_as_percent_of_the_mean_size": 5.7, "mean_absolute_difference_in_changes_between_members_as_percent_of_their_mean_size": 5.7}}}]}